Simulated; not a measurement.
{"formula": "Mg8B5N10I", "space_group": "Imma", "property": "elastic stiffness", "method": {"name": "r²SCAN, from the stresses under strains of about 1% with the atoms relaxed, at 0 K", "program": "dft", "known_error": "In our tests of r²SCAN on semiconductors and insulators without moments, the bulk modulus was typically 6% from the measured one (167 crystals), and the shear modulus 4%, mostly too high (57)."}, "notes": ["The constants are the independent ones, in Voigt's notation, with x along a and y in the plane of a and b.", "The first three moduli are a polycrystal's, as Hill's means of Reuss's and Voigt's bounds, and they give the sound speeds and the Debye temperature. The hydrostatic bulk modulus is a single crystal's, in the limit of zero pressure. The minimum conductivity is Cahill's estimate of what vibrations alone would carry in the same solid fully disordered, at high temperature, and isn't the crystal's.", "An elastically stable crystal can still have unstable vibrations.", "The values leave out spin–orbit coupling.", "The remaining notes are on the crystal's structure and ground state.", "The gap in r²SCAN is typically 20 to 30% too narrow, by our tests."], "structure": {"cell": {"a": 9.347, "b": 13.526, "c": 11.18}, "sites": [["Mg", "8f", 0.2487, 0, 0], ["Mg", "8g", 0.25, 0.0657, 0.25], ["Mg", "8g", 0.25, 0.6452, 0.25], ["Mg", "8i", 0.2039, 0.25, 0.0252], ["B", "4e", 0, 0.25, 0.8463], ["B", "8h", 0, 0.0443, 0.6481], ["B", "8h", 0, 0.1138, 0.0994], ["N", "8i", 0.1425, 0.25, 0.8492], ["N", "16j", 0.1424, 0.0432, 0.65], ["N", "16j", 0.1431, 0.1152, 0.0972], ["I", "4e", 0, 0.25, 0.4031]], "relaxed_in": "r²SCAN", "starting_structure": "a measured one from the Crystallography Open Database"}, "values": {"bulk_modulus_GPa": 81.0, "shear_modulus_GPa": 27.1, "young_modulus_GPa": 73.1, "poisson_ratio": 0.35, "elastically_stable": true, "elastic_constants_GPa": {"C11": 200, "C12": 55.0, "C13": 59.2, "C22": 108, "C23": 46.2, "C33": 129, "C44": 33.6, "C55": 14.1, "C66": 14.8}, "density_g_per_cm3": 2.42, "hydrostatic_bulk_modulus_GPa": 77.9, "bulk_modulus_bounds_GPa": [77.9, 84.2], "shear_modulus_bounds_GPa": [23.2, 30.9], "universal_anisotropy_index": 1.7, "bulk_over_shear_modulus": 2.99, "young_moduli_along_x_y_z_GPa": [160, 84.3, 102], "linear_compressibilities_along_x_y_z_per_TPa": [1.89, 6.36, 4.61], "longitudinal_sound_speed_km_per_s": 6.95, "transverse_sound_speed_km_per_s": 3.34, "mean_sound_speed_km_per_s": 3.76, "debye_temperature_K": 456, "minimum_lattice_thermal_conductivity_W_per_m_K": 1.3}, "ground_state": {"method": "r²SCAN", "program": "dft", "energy_above_hull_meV_per_atom": 13, "magnetic_order": "none"}, "run_times": {"this_property": ["r²SCAN relaxation in a fixed cell for the elastic constants, 7 runs (48 atoms, 3×3×3 k-mesh): from 25 s (2 steps) to 53 s (4 steps) on 16 vCPUs (Intel Xeon), summing to 4.5 min."]}}